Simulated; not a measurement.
{"material": "amorphous Si₀.₈Ga₀.₂O₁.₉ on GaN", "family": "amorphous insulators on GaN and silicon carbide", "design": {"channel": "GaN", "host": "Si", "guest": "Ga", "share": 0.2, "nitrogen": 0}, "what": "one periodic stack of amorphous Si₀.₈Ga₀.₂O₁.₉ and GaN(0001), with two interfaces", "formula": "Ga128H18N120O85Si32", "method": "Quenched from the melt with the learned potential PET-MAD, and partly relaxed in r²SCAN with the channel's inner planes held. The barriers use this stack's line-up, HSE06 edges for the channel, and dielectric-dependent PBE0 edges for the vibrating glass. The channel is two mirrored halves, whose backs are capped with hydrogen and face each other across a gap.", "check_against_measurements": {"summary": "Barriers for holes were compared with 18 photoemission values from three groups, mostly of simple oxides on GaN. A change of insulator within one group's values was 0.63 eV off, against 1.03 eV for predicting no change, but among the metal oxides alone it was hardly better than predicting no change. Barriers for electrons failed the same check (1.6 eV off, no better than no change), and oxynitrides, the interface's own dipole and the other properties are unchecked.", "properties": {"barrier for holes": {"bar": "missed, with an error in a change of 0.63 eV, where 0.5 was allowed and predicting no change gives 1.03", "least_change_taken_as_resolved": "0.65 eV"}}, "failed": {"barrier for electrons": "an error in a change of 1.63 eV, against a bar of 0.50 and 1.60 for predicting no change"}}, "known_limit": "Against 12 measured cases on GaN and SiC, ten of this method's conduction edges were within about 0.8 eV, as often high as low. MgO's was about 3 eV too low, and that of an oxide of Al and Ti 1.5 eV too high. So a change in the barrier for electrons between insulators was no better than predicting none.", "caveats": ["By our own rule, a cell is partly crystallised if its cations' strongest Bragg peak is over half a perfect crystal's. Glassy ones have 0.15 to 0.4 of it, and some lie between.", "The hybrid's gaps of these glasses can miss those of real films by about 2 eV either way. Silica's is 9.9 eV against a measured 8.9 (Afanas'ev and Stesmans, 2000), and MgO's barriers on GaN are 2.3 eV for holes and 0.1 for electrons, against a measured 1.2 and 2.8 (Supardan and colleagues, 2019)."], "against_photoemission": "This very pair wasn't compared. In the check's SiO₂ on GaN, the barrier for holes is within 0.1 eV of the median of 2 series of measurements (whose values span 1.2 eV). This design may miss by another amount.", "quench_ps": 13.8, "partly_crystallised": false, "strongest_bragg_peak_of_the_cations": 0.202, "barriers_ev": {"electrons": 2.503, "holes": 2.565}, "r2scan_gap_at_one_k_point_ev": 2.154, "largest_force_left_ev_angstrom": 0.062, "structure_from_learned_potential": {"lattice_angstrom": [[9.567, 5.524, 0.0], [-9.567, 5.524, 0.0], [0.0, 0.0, 46.505]], "sites_fractional": [["Ga", 0.9952, 0.4969, 0.6012], ["Ga", 0.164, 0.832, 0.6007], ["Ga", 0.9993, 0.9992, 0.5974], ["Ga", 0.1719, 0.3334, 0.605], ["Ga", 0.3182, 0.6584, 0.6046], ["Ga", 0.3378, 0.166, 0.6035], ["Ga", 0.5051, 0.4999, 0.6056], ["Ga", 0.6606, 0.8284, 0.6015], ["Ga", 0.5002, 0.9962, 0.6037], ["Ga", 0.6658, 0.328, 0.6019], ["Ga", 0.8297, 0.6683, 0.601], ["Ga", 0.8458, 0.1666, 0.6087], ["N", 0.1588, 0.6626, 0.5872], ["N", 0.3333, 0.9972, 0.589], ["N", 0.1695, 0.1644, 0.5895], ["N", 0.3364, 0.5002, 0.5913], ["N", 0.4898, 0.8257, 0.5904], ["N", 0.5024, 0.3332, 0.5891], ["N", 0.6615, 0.6637, 0.5875], ["N", 0.8329, 0.001, 0.5897], ["N", 0.6752, 0.1635, 0.5908], ["N", 0.8298, 0.4981, 0.5894], ["N", 0.9985, 0.8342, 0.5876], ["N", 0.0034, 0.3341, 0.5908], ["Ga", 0.1663, 0.666, 0.5464], ["Ga", 0.3339, 0.0002, 0.5475], ["Ga", 0.1686, 0.1677, 0.5472], ["Ga", 0.3347, 0.5006, 0.5488], ["Ga", 0.4975, 0.832, 0.5481], ["Ga", 0.5005, 0.3343, 0.5476], ["Ga", 0.6648, 0.6655, 0.5469], ["Ga", 0.8322, 0.001, 0.5473], ["Ga", 0.6686, 0.1657, 0.5485], ["Ga", 0.8327, 0.4996, 0.5471], ["Ga", 0.9999, 0.8328, 0.5461], ["Ga", 0.0002, 0.3325, 0.5483], ["N", 0.0, 0.5, 0.5337], ["N", 0.1667, 0.8333, 0.5337], ["N", 0.0, 0.0, 0.5337], ["N", 0.1667, 0.3333, 0.5337], ["N", 0.3333, 0.6667, 0.5337], ["N", 0.3333, 0.1667, 0.5337], ["N", 0.5, 0.5, 0.5337], ["N", 0.6667, 0.8333, 0.5337], ["N", 0.5, 0.0, 0.5337], ["N", 0.6667, 0.3333, 0.5337], ["N", 0.8333, 0.6667, 0.5337], ["N", 0.8333, 0.1667, 0.5337], ["Ga", 0.0, 0.5, 0.4916], ["Ga", 0.1667, 0.8333, 0.4916], ["Ga", 0.0, 0.0, 0.4916], ["Ga", 0.1667, 0.3333, 0.4916], ["Ga", 0.3333, 0.6667, 0.4916], ["Ga", 0.3333, 0.1667, 0.4916], ["Ga", 0.5, 0.5, 0.4916], ["Ga", 0.6667, 0.8333, 0.4916], ["Ga", 0.5, 0.0, 0.4916], ["Ga", 0.6667, 0.3333, 0.4916], ["Ga", 0.8333, 0.6667, 0.4916], ["Ga", 0.8333, 0.1667, 0.4916], ["N", 0.1667, 0.6667, 0.4779], ["N", 0.3333, 1.0, 0.4779], ["N", 0.1667, 0.1667, 0.4779], ["N", 0.3333, 0.5, 0.4779], ["N", 0.5, 0.8333, 0.4779], ["N", 0.5, 0.3333, 0.4779], ["N", 0.6667, 0.6667, 0.4779], ["N", 0.8333, 1.0, 0.4779], ["N", 0.6667, 0.1667, 0.4779], ["N", 0.8333, 0.5, 0.4779], ["N", 0.0, 0.8333, 0.4779], ["N", 1.0, 0.3333, 0.4779], ["Ga", 0.1667, 0.6667, 0.4358], ["Ga", 0.3333, 1.0, 0.4358], ["Ga", 0.1667, 0.1667, 0.4358], ["Ga", 0.3333, 0.5, 0.4358], ["Ga", 0.5, 0.8333, 0.4358], ["Ga", 0.5, 0.3333, 0.4358], ["Ga", 0.6667, 0.6667, 0.4358], ["Ga", 0.8333, 1.0, 0.4358], ["Ga", 0.6667, 0.1667, 0.4358], ["Ga", 0.8333, 0.5, 0.4358], ["Ga", 0.0, 0.8333, 0.4358], ["Ga", 1.0, 0.3333, 0.4358], ["N", 0.0, 0.5, 0.422], ["N", 0.1667, 0.8333, 0.422], ["N", 0.0, 0.0, 0.422], ["N", 0.1667, 0.3333, 0.422], ["N", 0.3333, 0.6667, 0.422], ["N", 0.3333, 0.1667, 0.422], ["N", 0.5, 0.5, 0.422], ["N", 0.6667, 0.8333, 0.422], ["N", 0.5, 0.0, 0.422], ["N", 0.6667, 0.3333, 0.422], ["N", 0.8333, 0.6667, 0.422], ["N", 0.8333, 0.1667, 0.422], ["Ga", 0.0, 0.5, 0.3799], ["Ga", 0.1667, 0.8333, 0.3799], ["Ga", 0.0, 0.0, 0.3799], ["Ga", 0.1667, 0.3333, 0.3799], ["Ga", 0.3333, 0.6667, 0.3799], ["Ga", 0.3333, 0.1667, 0.3799], ["Ga", 0.5, 0.5, 0.3799], ["Ga", 0.6667, 0.8333, 0.3799], ["Ga", 0.5, 0.0, 0.3799], ["Ga", 0.6667, 0.3333, 0.3799], ["Ga", 0.8333, 0.6667, 0.3799], ["Ga", 0.8333, 0.1667, 0.3799], ["N", 0.1667, 0.6667, 0.3662], ["N", 0.3333, 1.0, 0.3662], ["N", 0.1667, 0.1667, 0.3662], ["N", 0.3333, 0.5, 0.3662], ["N", 0.5, 0.8333, 0.3662], ["N", 0.5, 0.3333, 0.3662], ["N", 0.6667, 0.6667, 0.3662], ["N", 0.8333, 1.0, 0.3662], ["N", 0.6667, 0.1667, 0.3662], ["N", 0.8333, 0.5, 0.3662], ["N", 0.0, 0.8333, 0.3662], ["N", 1.0, 0.3333, 0.3662], ["H", 0.3333, 1.0, 0.3442], ["H", 0.1667, 0.1667, 0.3442], ["H", 0.3333, 0.5, 0.3442], ["H", 0.5, 0.8333, 0.3442], ["H", 0.6667, 0.6667, 0.3442], ["H", 0.6667, 0.1667, 0.3442], ["H", 0.8333, 0.5, 0.3442], ["H", 0.0, 0.8333, 0.3442], ["H", 1.0, 0.3333, 0.3442], ["Ga", 0.9992, 0.5029, 0.9966], ["Ga", 0.166, 0.8303, 0.0004], ["Ga", 0.9926, 0.0038, 0.9973], ["Ga", 0.1643, 0.3407, 0.0015], ["Ga", 0.3322, 0.6696, 0.0007], ["Ga", 0.328, 0.1639, 0.0039], ["Ga", 0.4965, 0.5048, 0.0021], ["Ga", 0.6663, 0.8394, 0.001], ["Ga", 0.5003, 0.004, 0.004], ["Ga", 0.656, 0.3312, 0.9989], ["Ga", 0.8292, 0.6628, 0.9983], ["Ga", 0.8301, 0.1694, 0.0008], ["N", 0.163, 0.6632, 0.0139], ["N", 0.3262, 0.9998, 0.0161], ["N", 0.1624, 0.1684, 0.0125], ["N", 0.3339, 0.5039, 0.0154], ["N", 0.4994, 0.8368, 0.0155], ["N", 0.4909, 0.3336, 0.0146], ["N", 0.6685, 0.6687, 0.0136], ["N", 0.8314, 0.0023, 0.0147], ["N", 0.6671, 0.1747, 0.0148], ["N", 0.8284, 0.498, 0.0121], ["N", 0.9955, 0.8335, 0.0103], ["N", 0.9957, 0.3381, 0.014], ["Ga", 0.1658, 0.6651, 0.0555], ["Ga", 0.3322, 0.9994, 0.0572], ["Ga", 0.1652, 0.1668, 0.0556], ["Ga", 0.3336, 0.5008, 0.0566], ["Ga", 0.5, 0.8332, 0.0565], ["Ga", 0.4998, 0.3336, 0.0565], ["Ga", 0.6679, 0.6674, 0.0558], ["Ga", 0.8332, 0.0004, 0.0559], ["Ga", 0.6678, 0.1687, 0.0562], ["Ga", 0.8334, 0.4995, 0.0546], ["Ga", 0.9992, 0.8335, 0.0545], ["Ga", 0.9989, 0.3348, 0.0555], ["N", 0.0, 0.5, 0.0696], ["N", 0.1667, 0.8333, 0.0696], ["N", 0.0, 0.0, 0.0696], ["N", 0.1667, 0.3333, 0.0696], ["N", 0.3333, 0.6667, 0.0696], ["N", 0.3333, 0.1667, 0.0696], ["N", 0.5, 0.5, 0.0696], ["N", 0.6667, 0.8333, 0.0696], ["N", 0.5, 0.0, 0.0696], ["N", 0.6667, 0.3333, 0.0696], ["N", 0.8333, 0.6667, 0.0696], ["N", 0.8333, 0.1667, 0.0696], ["Ga", 0.0, 0.5, 0.1117], ["Ga", 0.1667, 0.8333, 0.1117], ["Ga", 0.0, 0.0, 0.1117], ["Ga", 0.1667, 0.3333, 0.1117], ["Ga", 0.3333, 0.6667, 0.1117], ["Ga", 0.3333, 0.1667, 0.1117], ["Ga", 0.5, 0.5, 0.1117], ["Ga", 0.6667, 0.8333, 0.1117], ["Ga", 0.5, 0.0, 0.1117], ["Ga", 0.6667, 0.3333, 0.1117], ["Ga", 0.8333, 0.6667, 0.1117], ["Ga", 0.8333, 0.1667, 0.1117], ["N", 0.1667, 0.6667, 0.1255], ["N", 0.3333, 1.0, 0.1255], ["N", 0.1667, 0.1667, 0.1255], ["N", 0.3333, 0.5, 0.1255], ["N", 0.5, 0.8333, 0.1255], ["N", 0.5, 0.3333, 0.1255], ["N", 0.6667, 0.6667, 0.1255], ["N", 0.8333, 1.0, 0.1255], ["N", 0.6667, 0.1667, 0.1255], ["N", 0.8333, 0.5, 0.1255], ["N", 0.0, 0.8333, 0.1255], ["N", 1.0, 0.3333, 0.1255], ["Ga", 0.1667, 0.6667, 0.1675], ["Ga", 0.3333, 1.0, 0.1675], ["Ga", 0.1667, 0.1667, 0.1675], ["Ga", 0.3333, 0.5, 0.1675], ["Ga", 0.5, 0.8333, 0.1675], ["Ga", 0.5, 0.3333, 0.1675], ["Ga", 0.6667, 0.6667, 0.1675], ["Ga", 0.8333, 1.0, 0.1675], ["Ga", 0.6667, 0.1667, 0.1675], ["Ga", 0.8333, 0.5, 0.1675], ["Ga", 0.0, 0.8333, 0.1675], ["Ga", 1.0, 0.3333, 0.1675], ["N", 0.0, 0.5, 0.1813], ["N", 0.1667, 0.8333, 0.1813], ["N", 0.0, 0.0, 0.1813], ["N", 0.1667, 0.3333, 0.1813], ["N", 0.3333, 0.6667, 0.1813], ["N", 0.3333, 0.1667, 0.1813], ["N", 0.5, 0.5, 0.1813], ["N", 0.6667, 0.8333, 0.1813], ["N", 0.5, 0.0, 0.1813], ["N", 0.6667, 0.3333, 0.1813], ["N", 0.8333, 0.6667, 0.1813], ["N", 0.8333, 0.1667, 0.1813], ["Ga", 0.0, 0.5, 0.2234], ["Ga", 0.1667, 0.8333, 0.2234], ["Ga", 0.0, 0.0, 0.2234], ["Ga", 0.1667, 0.3333, 0.2234], ["Ga", 0.3333, 0.6667, 0.2234], ["Ga", 0.3333, 0.1667, 0.2234], ["Ga", 0.5, 0.5, 0.2234], ["Ga", 0.6667, 0.8333, 0.2234], ["Ga", 0.5, 0.0, 0.2234], ["Ga", 0.6667, 0.3333, 0.2234], ["Ga", 0.8333, 0.6667, 0.2234], ["Ga", 0.8333, 0.1667, 0.2234], ["N", 0.1667, 0.6667, 0.2372], ["N", 0.3333, 1.0, 0.2372], ["N", 0.1667, 0.1667, 0.2372], ["N", 0.3333, 0.5, 0.2372], ["N", 0.5, 0.8333, 0.2372], ["N", 0.5, 0.3333, 0.2372], ["N", 0.6667, 0.6667, 0.2372], ["N", 0.8333, 1.0, 0.2372], ["N", 0.6667, 0.1667, 0.2372], ["N", 0.8333, 0.5, 0.2372], ["N", 0.0, 0.8333, 0.2372], ["N", 1.0, 0.3333, 0.2372], ["H", 0.3333, 1.0, 0.2591], ["H", 0.1667, 0.1667, 0.2591], ["H", 0.3333, 0.5, 0.2591], ["H", 0.5, 0.8333, 0.2591], ["H", 0.6667, 0.6667, 0.2591], ["H", 0.6667, 0.1667, 0.2591], ["H", 0.8333, 0.5, 0.2591], ["H", 0.0, 0.8333, 0.2591], ["H", 1.0, 0.3333, 0.2591], ["O", 0.2203, 0.6127, 0.6399], ["O", 0.4496, 0.1347, 0.8289], ["O", 0.9167, 0.9162, 0.6637], ["O", 0.378, 0.6862, 0.9632], ["O", 0.7721, 0.0903, 0.7171], ["Si", 0.7983, 0.4064, 0.6668], ["O", 0.079, 0.1389, 0.6874], ["O", 0.4254, 0.5725, 0.8672], ["O", 0.1193, 0.8898, 0.8006], ["O", 0.7226, 0.9353, 0.8629], ["O", 0.8214, 0.3248, 0.6929], ["Ga", 0.6918, 0.4177, 0.89], ["O", 0.9473, 0.5052, 0.647], ["O", 0.6794, 0.3464, 0.8515], ["Si", 0.5162, 0.7048, 0.9488], ["O", 0.3849, 0.7351, 0.7573], ["Si", 0.4623, 0.6861, 0.7321], ["Si", 0.7716, 0.8754, 0.791], ["Si", 0.6231, 0.4905, 0.9457], ["O", 0.2879, 0.0874, 0.9492], ["Si", 0.0631, 0.2471, 0.665], ["O", 0.7936, 0.6108, 0.9535], ["O", 0.2566, 0.3135, 0.8564], ["O", 0.0011, 0.7959, 0.8517], ["O", 0.5982, 0.3555, 0.963], ["O", 0.9702, 0.6933, 0.9085], ["O", 0.8851, 0.9305, 0.7194], ["O", 0.5906, 0.4719, 0.9122], ["Si", 0.3784, 0.4595, 0.8416], ["Si", 0.5981, 0.5217, 0.6752], ["O", 0.6574, 0.4783, 0.7546], ["O", 0.8104, 0.0223, 0.9154], ["Si", 0.849, 0.9846, 0.8849], ["Si", 0.3617, 0.6162, 0.8937], ["O", 0.6817, 0.1108, 0.829], ["O", 0.1551, 0.4166, 0.7602], ["Si", 0.9068, 0.5714, 0.934], ["O", 0.3129, 0.5066, 0.8158], ["O", 0.0812, 0.373, 0.6856], ["Ga", 0.0597, 0.7115, 0.7842], ["O", 0.9982, 0.5578, 0.9588], ["O", 0.3883, 0.1734, 0.6407], ["O", 0.2366, 0.7807, 0.8265], ["Si", 0.9104, 0.1142, 0.9418], ["Si", 0.4816, 0.1382, 0.723], ["O", 0.8712, 0.8521, 0.8906], ["O", 0.6381, 0.2145, 0.7359], ["O", 0.8161, 0.4272, 0.9163], ["O", 0.7216, 0.7285, 0.775], ["O", 0.8903, 0.3164, 0.7497], ["Si", 0.5059, 0.1502, 0.6548], ["Si", 0.7718, 0.6147, 0.77], ["Ga", 0.3197, 0.9682, 0.8129], ["Si", 0.1842, 0.3674, 0.9342], ["O", 0.4264, 0.192, 0.9022], ["Si", 0.4261, 0.0496, 0.8922], ["O", 0.674, 0.2934, 0.6438], ["O", 0.4773, 0.869, 0.8479], ["O", 0.503, 0.1633, 0.6887], ["Ga", 0.1768, 0.5395, 0.7013], ["O", 0.6589, 0.8281, 0.9617], ["O", 0.8985, 0.9092, 0.8133], ["Ga", 0.6933, 0.5089, 0.8324], ["O", 0.2184, 0.8366, 0.9633], ["O", 0.8124, 0.5875, 0.8028], ["Ga", 0.0686, 0.7402, 0.721], ["O", 0.0356, 0.2438, 0.9238], ["O", 0.0349, 0.5385, 0.7874], ["O", 0.6775, 0.6883, 0.683], ["Ga", 0.3142, 0.5261, 0.7785], ["Si", 0.3478, 0.9738, 0.9506], ["Si", 0.9078, 0.7358, 0.8808], ["O", 0.5275, 0.5556, 0.9599], ["O", 0.9818, 0.0385, 0.9596], ["Si", 0.0333, 0.9115, 0.8269], ["O", 0.5786, 0.1183, 0.8776], ["Si", 0.7683, 0.7817, 0.6559], ["O", 0.6721, 0.8312, 0.6397], ["O", 0.6143, 0.8193, 0.7284], ["O", 0.8295, 0.1677, 0.9622], ["Si", 0.7677, 0.9578, 0.7324], ["O", 0.9271, 0.6891, 0.7544], ["O", 0.7286, 0.4892, 0.6802], ["O", 0.1898, 0.302, 0.6421], ["O", 0.4974, 0.7046, 0.9144], ["O", 0.069, 0.5596, 0.7309], ["O", 0.4473, 0.5484, 0.751], ["O", 0.4922, 0.0509, 0.9676], ["O", 0.481, 0.4385, 0.6988], ["Si", 0.0321, 0.4552, 0.7586], ["O", 0.0839, 0.8937, 0.7032], ["Si", 0.7839, 0.2398, 0.7233], ["O", 0.1306, 0.6766, 0.687], ["Si", 0.5947, 0.1758, 0.8444], ["O", 0.1723, 0.4108, 0.9661], ["O", 0.5101, 0.0169, 0.6427], ["Si", 0.2944, 0.179, 0.921], ["O", 0.3948, 0.9494, 0.9193], ["O", 0.6446, 0.8645, 0.8098], ["O", 0.4207, 0.9663, 0.783], ["O", 0.7731, 0.5912, 0.8683], ["O", 0.8146, 0.6849, 0.6385], ["Ga", 0.4932, 0.4032, 0.7356], ["Si", 0.6351, 0.9482, 0.8372], ["O", 0.1187, 0.7906, 0.6383], ["Si", 0.3164, 0.8085, 0.8566], ["O", 0.5125, 0.4551, 0.8295], ["Si", 0.359, 0.8725, 0.7553], ["O", 0.149, 0.0616, 0.8392], ["O", 0.5327, 0.487, 0.6434], ["O", 0.3013, 0.3159, 0.9338], ["O", 0.3071, 0.9422, 0.8699], ["O", 0.805, 0.9906, 0.7665], ["O", 0.9167, 0.1835, 0.6456], ["O", 0.9812, 0.1136, 0.8682], ["O", 0.4158, 0.9685, 0.7269], ["O", 0.1734, 0.1083, 0.8967], ["Si", 0.1114, 0.6573, 0.6527], ["O", 0.2381, 0.4907, 0.9111], ["Si", 0.9998, 0.9725, 0.6939], ["Si", 0.1436, 0.1565, 0.8655], ["O", 0.3643, 0.6359, 0.7047], ["O", 0.2801, 0.693, 0.8808], ["O", 0.4033, 0.2119, 0.738], ["O", 0.1904, 0.805, 0.7536]]}, "structure_after_r2scan": {"lattice_angstrom": [[9.567, 5.524, 0.0], [-9.567, 5.524, 0.0], [0.0, 0.0, 46.505]], "sites_fractional": [["Ga", 0.998, 0.4969, 0.6016], ["Ga", 0.1662, 0.8313, 0.6013], ["Ga", 0.0012, 0.9985, 0.5982], ["Ga", 0.175, 0.3332, 0.6053], ["Ga", 0.3213, 0.6577, 0.6048], ["Ga", 0.3408, 0.1655, 0.6045], ["Ga", 0.5071, 0.4988, 0.6058], ["Ga", 0.6663, 0.8292, 0.6022], ["Ga", 0.5032, 0.996, 0.6039], ["Ga", 0.6679, 0.3263, 0.6022], ["Ga", 0.8314, 0.6655, 0.6005], ["Ga", 0.8514, 0.1659, 0.6088], ["N", 0.1616, 0.6625, 0.5876], ["N", 0.3358, 0.9969, 0.5894], ["N", 0.1722, 0.1636, 0.59], ["N", 0.3391, 0.5001, 0.5912], ["N", 0.4944, 0.8254, 0.5911], ["N", 0.5045, 0.3323, 0.5895], ["N", 0.6638, 0.6633, 0.5878], ["N", 0.836, 0.0014, 0.5893], ["N", 0.6778, 0.1629, 0.591], ["N", 0.8317, 0.4955, 0.5894], ["N", 0.0007, 0.8332, 0.588], ["N", 0.0066, 0.3342, 0.591], ["Ga", 0.1665, 0.666, 0.5467], ["Ga", 0.3341, 0.0002, 0.5478], ["Ga", 0.1689, 0.1675, 0.5475], ["Ga", 0.335, 0.5006, 0.5488], ["Ga", 0.4982, 0.8318, 0.5484], ["Ga", 0.5007, 0.3341, 0.5478], ["Ga", 0.6648, 0.6655, 0.5471], ["Ga", 0.8327, 0.0011, 0.5473], ["Ga", 0.669, 0.1657, 0.5486], ["Ga", 0.8328, 0.4989, 0.5471], ["Ga", 0.0003, 0.8331, 0.5463], ["Ga", 0.0005, 0.3326, 0.5484], ["N", 0.0, 0.5, 0.5337], ["N", 0.1667, 0.8333, 0.5337], ["N", 0.0, 0.0, 0.5337], ["N", 0.1667, 0.3333, 0.5337], ["N", 0.3333, 0.6667, 0.5337], ["N", 0.3333, 0.1667, 0.5337], ["N", 0.5, 0.5, 0.5337], ["N", 0.6667, 0.8333, 0.5337], ["N", 0.5, 0.0, 0.5337], ["N", 0.6667, 0.3333, 0.5337], ["N", 0.8333, 0.6667, 0.5337], ["N", 0.8333, 0.1667, 0.5337], ["Ga", 0.0, 0.5, 0.4916], ["Ga", 0.1667, 0.8333, 0.4916], ["Ga", 0.0, 0.0, 0.4916], ["Ga", 0.1667, 0.3333, 0.4916], ["Ga", 0.3333, 0.6667, 0.4916], ["Ga", 0.3333, 0.1667, 0.4916], ["Ga", 0.5, 0.5, 0.4916], ["Ga", 0.6667, 0.8333, 0.4916], ["Ga", 0.5, 0.0, 0.4916], ["Ga", 0.6667, 0.3333, 0.4916], ["Ga", 0.8333, 0.6667, 0.4916], ["Ga", 0.8333, 0.1667, 0.4916], ["N", 0.1667, 0.6667, 0.4779], ["N", 0.3333, 1.0, 0.4779], ["N", 0.1667, 0.1667, 0.4779], ["N", 0.3333, 0.5, 0.4779], ["N", 0.5, 0.8333, 0.4779], ["N", 0.5, 0.3333, 0.4779], ["N", 0.6667, 0.6667, 0.4779], ["N", 0.8333, 1.0, 0.4779], ["N", 0.6667, 0.1667, 0.4779], ["N", 0.8333, 0.5, 0.4779], ["N", 0.0, 0.8333, 0.4779], ["N", 1.0, 0.3333, 0.4779], ["Ga", 0.1667, 0.6667, 0.4358], ["Ga", 0.3333, 1.0, 0.4358], ["Ga", 0.1667, 0.1667, 0.4358], ["Ga", 0.3333, 0.5, 0.4358], ["Ga", 0.5, 0.8333, 0.4358], ["Ga", 0.5, 0.3333, 0.4358], ["Ga", 0.6667, 0.6667, 0.4358], ["Ga", 0.8333, 1.0, 0.4358], ["Ga", 0.6667, 0.1667, 0.4358], ["Ga", 0.8333, 0.5, 0.4358], ["Ga", 0.0, 0.8333, 0.4358], ["Ga", 1.0, 0.3333, 0.4358], ["N", 0.0, 0.5, 0.422], ["N", 0.1667, 0.8333, 0.422], ["N", 0.0, 0.0, 0.422], ["N", 0.1667, 0.3333, 0.422], ["N", 0.3333, 0.6667, 0.422], ["N", 0.3333, 0.1667, 0.422], ["N", 0.5, 0.5, 0.422], ["N", 0.6667, 0.8333, 0.422], ["N", 0.5, 0.0, 0.422], ["N", 0.6667, 0.3333, 0.422], ["N", 0.8333, 0.6667, 0.422], ["N", 0.8333, 0.1667, 0.422], ["Ga", 0.0, 0.5, 0.3799], ["Ga", 0.1667, 0.8333, 0.3799], ["Ga", 0.0, 0.0, 0.3799], ["Ga", 0.1667, 0.3333, 0.3799], ["Ga", 0.3333, 0.6667, 0.3799], ["Ga", 0.3333, 0.1667, 0.3799], ["Ga", 0.5, 0.5, 0.3799], ["Ga", 0.6667, 0.8333, 0.3799], ["Ga", 0.5, 0.0, 0.3799], ["Ga", 0.6667, 0.3333, 0.3799], ["Ga", 0.8333, 0.6667, 0.3799], ["Ga", 0.8333, 0.1667, 0.3799], ["N", 0.1667, 0.6667, 0.3662], ["N", 0.3333, 1.0, 0.3662], ["N", 0.1667, 0.1667, 0.3662], ["N", 0.3333, 0.5, 0.3662], ["N", 0.5, 0.8333, 0.3662], ["N", 0.5, 0.3333, 0.3662], ["N", 0.6667, 0.6667, 0.3662], ["N", 0.8333, 1.0, 0.3662], ["N", 0.6667, 0.1667, 0.3662], ["N", 0.8333, 0.5, 0.3662], ["N", 0.0, 0.8333, 0.3662], ["N", 1.0, 0.3333, 0.3662], ["H", 0.3333, 1.0, 0.3442], ["H", 0.1667, 0.1667, 0.3442], ["H", 0.3333, 0.5, 0.3442], ["H", 0.5, 0.8333, 0.3442], ["H", 0.6667, 0.6667, 0.3442], ["H", 0.6667, 0.1667, 0.3442], ["H", 0.8333, 0.5, 0.3442], ["H", 0.0, 0.8333, 0.3442], ["H", 1.0, 0.3333, 0.3442], ["Ga", 0.0014, 0.5065, 0.9976], ["Ga", 0.1667, 0.8328, 0.9993], ["Ga", 0.994, 0.0061, 0.9968], ["Ga", 0.1662, 0.3413, 0.0015], ["Ga", 0.3353, 0.6708, 0.0009], ["Ga", 0.33, 0.1673, 0.0042], ["Ga", 0.4975, 0.5057, 0.002], ["Ga", 0.6678, 0.8398, 0.001], ["Ga", 0.4999, 0.003, 0.0006], ["Ga", 0.6595, 0.3344, 0.9997], ["Ga", 0.8304, 0.6643, 0.9986], ["Ga", 0.832, 0.1712, 0.0], ["N", 0.1671, 0.6682, 0.0137], ["N", 0.3302, 0.0023, 0.0147], ["N", 0.1634, 0.1691, 0.0128], ["N", 0.3352, 0.5048, 0.0156], ["N", 0.5016, 0.8395, 0.015], ["N", 0.4934, 0.3363, 0.0147], ["N", 0.6691, 0.669, 0.0137], ["N", 0.8328, 0.0044, 0.0144], ["N", 0.6649, 0.1722, 0.0135], ["N", 0.8306, 0.5003, 0.0128], ["N", 0.9967, 0.8358, 0.0104], ["N", 0.9979, 0.3401, 0.0137], ["Ga", 0.1666, 0.6661, 0.0555], ["Ga", 0.3331, 0.9994, 0.0564], ["Ga", 0.1651, 0.1667, 0.0557], ["Ga", 0.3338, 0.501, 0.0566], ["Ga", 0.5003, 0.8341, 0.0562], ["Ga", 0.4998, 0.3342, 0.0567], ["Ga", 0.6679, 0.6675, 0.0558], ["Ga", 0.8333, 0.0007, 0.0557], ["Ga", 0.6667, 0.1673, 0.0555], ["Ga", 0.8336, 0.5001, 0.0551], ["Ga", 0.9992, 0.8338, 0.0544], ["Ga", 0.999, 0.3348, 0.0554], ["N", 0.0, 0.5, 0.0696], ["N", 0.1667, 0.8333, 0.0696], ["N", 0.0, 0.0, 0.0696], ["N", 0.1667, 0.3333, 0.0696], ["N", 0.3333, 0.6667, 0.0696], ["N", 0.3333, 0.1667, 0.0696], ["N", 0.5, 0.5, 0.0696], ["N", 0.6667, 0.8333, 0.0696], ["N", 0.5, 0.0, 0.0696], ["N", 0.6667, 0.3333, 0.0696], ["N", 0.8333, 0.6667, 0.0696], ["N", 0.8333, 0.1667, 0.0696], ["Ga", 0.0, 0.5, 0.1117], ["Ga", 0.1667, 0.8333, 0.1117], ["Ga", 0.0, 0.0, 0.1117], ["Ga", 0.1667, 0.3333, 0.1117], ["Ga", 0.3333, 0.6667, 0.1117], ["Ga", 0.3333, 0.1667, 0.1117], ["Ga", 0.5, 0.5, 0.1117], ["Ga", 0.6667, 0.8333, 0.1117], ["Ga", 0.5, 0.0, 0.1117], ["Ga", 0.6667, 0.3333, 0.1117], ["Ga", 0.8333, 0.6667, 0.1117], ["Ga", 0.8333, 0.1667, 0.1117], ["N", 0.1667, 0.6667, 0.1255], ["N", 0.3333, 1.0, 0.1255], ["N", 0.1667, 0.1667, 0.1255], ["N", 0.3333, 0.5, 0.1255], ["N", 0.5, 0.8333, 0.1255], ["N", 0.5, 0.3333, 0.1255], ["N", 0.6667, 0.6667, 0.1255], ["N", 0.8333, 1.0, 0.1255], ["N", 0.6667, 0.1667, 0.1255], ["N", 0.8333, 0.5, 0.1255], ["N", 0.0, 0.8333, 0.1255], ["N", 1.0, 0.3333, 0.1255], ["Ga", 0.1667, 0.6667, 0.1675], ["Ga", 0.3333, 1.0, 0.1675], ["Ga", 0.1667, 0.1667, 0.1675], ["Ga", 0.3333, 0.5, 0.1675], ["Ga", 0.5, 0.8333, 0.1675], ["Ga", 0.5, 0.3333, 0.1675], ["Ga", 0.6667, 0.6667, 0.1675], ["Ga", 0.8333, 1.0, 0.1675], ["Ga", 0.6667, 0.1667, 0.1675], ["Ga", 0.8333, 0.5, 0.1675], ["Ga", 0.0, 0.8333, 0.1675], ["Ga", 1.0, 0.3333, 0.1675], ["N", 0.0, 0.5, 0.1813], ["N", 0.1667, 0.8333, 0.1813], ["N", 0.0, 0.0, 0.1813], ["N", 0.1667, 0.3333, 0.1813], ["N", 0.3333, 0.6667, 0.1813], ["N", 0.3333, 0.1667, 0.1813], ["N", 0.5, 0.5, 0.1813], ["N", 0.6667, 0.8333, 0.1813], ["N", 0.5, 0.0, 0.1813], ["N", 0.6667, 0.3333, 0.1813], ["N", 0.8333, 0.6667, 0.1813], ["N", 0.8333, 0.1667, 0.1813], ["Ga", 0.0, 0.5, 0.2234], ["Ga", 0.1667, 0.8333, 0.2234], ["Ga", 0.0, 0.0, 0.2234], ["Ga", 0.1667, 0.3333, 0.2234], ["Ga", 0.3333, 0.6667, 0.2234], ["Ga", 0.3333, 0.1667, 0.2234], ["Ga", 0.5, 0.5, 0.2234], ["Ga", 0.6667, 0.8333, 0.2234], ["Ga", 0.5, 0.0, 0.2234], ["Ga", 0.6667, 0.3333, 0.2234], ["Ga", 0.8333, 0.6667, 0.2234], ["Ga", 0.8333, 0.1667, 0.2234], ["N", 0.1667, 0.6667, 0.2372], ["N", 0.3333, 1.0, 0.2372], ["N", 0.1667, 0.1667, 0.2372], ["N", 0.3333, 0.5, 0.2372], ["N", 0.5, 0.8333, 0.2372], ["N", 0.5, 0.3333, 0.2372], ["N", 0.6667, 0.6667, 0.2372], ["N", 0.8333, 1.0, 0.2372], ["N", 0.6667, 0.1667, 0.2372], ["N", 0.8333, 0.5, 0.2372], ["N", 0.0, 0.8333, 0.2372], ["N", 1.0, 0.3333, 0.2372], ["H", 0.3333, 1.0, 0.2591], ["H", 0.1667, 0.1667, 0.2591], ["H", 0.3333, 0.5, 0.2591], ["H", 0.5, 0.8333, 0.2591], ["H", 0.6667, 0.6667, 0.2591], ["H", 0.6667, 0.1667, 0.2591], ["H", 0.8333, 0.5, 0.2591], ["H", 0.0, 0.8333, 0.2591], ["H", 1.0, 0.3333, 0.2591], ["O", 0.2274, 0.6126, 0.6403], ["O", 0.4808, 0.1679, 0.8279], ["O", 0.9437, 0.9027, 0.6639], ["O", 0.3813, 0.6817, 0.9635], ["O", 0.7823, 0.0843, 0.714], ["Si", 0.8056, 0.4062, 0.6668], ["O", 0.0937, 0.1337, 0.6866], ["O", 0.4307, 0.5695, 0.8689], ["O", 0.1509, 0.8997, 0.8044], ["O", 0.7007, 0.9227, 0.8646], ["O", 0.8348, 0.3253, 0.692], ["Ga", 0.7154, 0.4242, 0.8908], ["O", 0.954, 0.5056, 0.6471], ["O", 0.705, 0.3458, 0.8541], ["Si", 0.5199, 0.7016, 0.949], ["O", 0.414, 0.7412, 0.7608], ["Si", 0.4774, 0.6869, 0.7332], ["Si", 0.7944, 0.8808, 0.7893], ["Si", 0.6279, 0.4854, 0.9458], ["O", 0.3034, 0.1, 0.9458], ["Si", 0.0771, 0.2457, 0.6654], ["O", 0.7966, 0.6095, 0.954], ["O", 0.2439, 0.3168, 0.8588], ["O", 0.0105, 0.8091, 0.8534], ["O", 0.6048, 0.3517, 0.9634], ["O", 0.9765, 0.7045, 0.9098], ["O", 0.8971, 0.9257, 0.7179], ["O", 0.5987, 0.4592, 0.9124], ["Si", 0.381, 0.4525, 0.8441], ["Si", 0.6054, 0.5224, 0.6752], ["O", 0.6883, 0.4888, 0.7531], ["O", 0.8112, 0.0258, 0.9152], ["Si", 0.8361, 0.9771, 0.8845], ["Si", 0.3676, 0.6209, 0.8939], ["O", 0.6884, 0.1049, 0.8291], ["O", 0.1772, 0.426, 0.7604], ["Si", 0.919, 0.5814, 0.935], ["O", 0.3339, 0.5054, 0.8163], ["O", 0.0938, 0.368, 0.687], ["Ga", 0.0952, 0.7005, 0.7908], ["O", 0.0078, 0.5672, 0.9603], ["O", 0.3969, 0.173, 0.6415], ["O", 0.2035, 0.7122, 0.8237], ["Si", 0.9155, 0.1198, 0.9408], ["Si", 0.5013, 0.1406, 0.7248], ["O", 0.8584, 0.8452, 0.8908], ["O", 0.661, 0.217, 0.7357], ["O", 0.838, 0.4365, 0.9174], ["O", 0.7448, 0.7326, 0.7743], ["O", 0.9147, 0.3023, 0.7472], ["Si", 0.5127, 0.1471, 0.6558], ["Si", 0.7957, 0.6177, 0.7719], ["Ga", 0.3406, 0.0058, 0.8146], ["Si", 0.1907, 0.3691, 0.9321], ["O", 0.4049, 0.1772, 0.8936], ["Si", 0.4065, 0.0342, 0.8855], ["O", 0.6803, 0.2911, 0.6443], ["O", 0.4688, 0.8462, 0.8381], ["O", 0.5099, 0.1539, 0.6899], ["Ga", 0.1841, 0.538, 0.7019], ["O", 0.6629, 0.824, 0.9619], ["O", 0.9243, 0.9187, 0.8108], ["Ga", 0.6946, 0.4986, 0.8342], ["O", 0.1991, 0.8429, 0.9611], ["O", 0.8118, 0.5795, 0.8053], ["Ga", 0.0833, 0.7388, 0.726], ["O", 0.0386, 0.2488, 0.9222], ["O", 0.0212, 0.5121, 0.7876], ["O", 0.6905, 0.6894, 0.6827], ["Ga", 0.3344, 0.5322, 0.7793], ["Si", 0.3352, 0.9665, 0.9464], ["Si", 0.912, 0.7412, 0.8815], ["O", 0.5304, 0.5504, 0.9593], ["O", 0.9867, 0.0449, 0.9591], ["Si", 0.0515, 0.9209, 0.8274], ["O", 0.5671, 0.0963, 0.876], ["Si", 0.7877, 0.78, 0.656], ["O", 0.7041, 0.844, 0.6398], ["O", 0.6281, 0.8177, 0.7275], ["O", 0.8357, 0.1737, 0.9615], ["Si", 0.7814, 0.9559, 0.7306], ["O", 0.9577, 0.6961, 0.7602], ["O", 0.7321, 0.4842, 0.6806], ["O", 0.2035, 0.3086, 0.6423], ["O", 0.5026, 0.7077, 0.9148], ["O", 0.0758, 0.5562, 0.7319], ["O", 0.467, 0.5509, 0.7517], ["O", 0.48, 0.0135, 0.9624], ["O", 0.4915, 0.4429, 0.6997], ["Si", 0.0424, 0.4468, 0.7587], ["O", 0.1048, 0.8946, 0.7073], ["Si", 0.802, 0.2357, 0.7217], ["O", 0.1376, 0.6737, 0.6879], ["Si", 0.6123, 0.1791, 0.845], ["O", 0.1865, 0.3999, 0.9652], ["O", 0.5157, 0.0144, 0.643], ["Si", 0.2919, 0.1762, 0.9167], ["O", 0.3519, 0.9341, 0.9129], ["O", 0.6705, 0.8684, 0.8091], ["O", 0.4314, 0.9611, 0.7887], ["O", 0.785, 0.5925, 0.8689], ["O", 0.8192, 0.6733, 0.6382], ["Ga", 0.5191, 0.4116, 0.736], ["Si", 0.6348, 0.939, 0.8352], ["O", 0.129, 0.7919, 0.6392], ["Si", 0.3109, 0.7815, 0.8491], ["O", 0.5116, 0.4331, 0.836], ["Si", 0.3803, 0.874, 0.7597], ["O", 0.1597, 0.0747, 0.8395], ["O", 0.5359, 0.4892, 0.6438], ["O", 0.3085, 0.3214, 0.927], ["O", 0.3107, 0.9325, 0.8579], ["O", 0.8208, 0.9932, 0.7645], ["O", 0.9318, 0.1796, 0.6452], ["O", 0.9661, 0.1013, 0.8661], ["O", 0.4361, 0.9734, 0.7318], ["O", 0.1529, 0.0975, 0.8967], ["Si", 0.1197, 0.6576, 0.6537], ["O", 0.2391, 0.5029, 0.9119], ["Si", 0.0203, 0.9681, 0.6944], ["Si", 0.1322, 0.1561, 0.8658], ["O", 0.3703, 0.6397, 0.7074], ["O", 0.2966, 0.7032, 0.8789], ["O", 0.4294, 0.2199, 0.7399], ["O", 0.2117, 0.7949, 0.7579]]}, "definitions": "The barrier for holes is the channel's valence edge less the insulator's, and that for electrons is the insulator's conduction edge less the channel's. By our own rule, the glass's valence edge passes over one filled level for every 20 anions, which in oxides usually puts it 0.2 to 0.7 eV under the highest, and with nitrogen can put it further. Its conduction edge passes over up to as many empty levels that are spread over fewer than ten atoms.", "run_times": ["r²SCAN and HSE06 on the channel's crystal (4 atoms): 11 s on 16 vCPUs (Intel Xeon).", "melt, quench and vibrations of the glass with PET-MAD, 6 runs (116 atoms): 928 to 2,333 s each on 4 vCPUs (AMD EPYC, Intel Xeon).", "r²SCAN relaxation of the glass in the DFT code, 6 runs (116 atoms): 116 to 770 s each on 16 vCPUs (AMD EPYC, Intel Xeon).", "levels of the glass in the DFT code, once with HSE06 and twice with dielectric-dependent PBE0, 6 runs (116 atoms): 387 to 1,150 s each on 16 vCPUs (AMD EPYC, Intel Xeon).", "melt and quench of the insulator on the channel with PET-MAD, 10 runs (293 atoms): 918 to 1,964 s each on 16 vCPUs (AMD EPYC, Intel Xeon).", "r²SCAN relaxation of the stack in the DFT code, 10 runs (383 atoms): 296 to 545 s each on 16 vCPUs (AMD EPYC, Intel Xeon)."]}